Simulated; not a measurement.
{"formula": "RbVS3", "space_group": "Cmc2_1", "property": "spin–orbit splittings at the band edges", "method": {"name": "r²SCAN with spin–orbit coupling", "program": "dft", "known_error": "In our tests on 11 semiconductors with no atom heavier than tellurium, r²SCAN's split-off energies were typically 5% under the measured ones (in Carrier and Wei, arXiv:cond-mat/0403409), while its gaps are usually too narrow, and its spin splittings have had only one test against measurement (Sakano et al., arXiv:1205.3005)."}, "notes": ["The bands, and so the gap, were made self-consistent with spin–orbit coupling, with no atom moved.", "Coordinates of k are in the reciprocal axes of the conventional cell."], "caution": "Some of these results are doubtful; see the notes after them.", "structure": {"cell": {"a": 6.931, "b": 12.344, "c": 5.811}, "sites": [["Rb", "4a", 0, 0.178, 0], ["V", "4a", 0, 0.4631, 0.3517], ["S", "4a", 0, 0.3079, 0.4945], ["S", "8b", 0.2285, 0.4491, 0.0397]], "relaxed_in": "r²SCAN+rVV10", "starting_structure": "a calculated one from the Open Quantum Materials Database"}, "values": {"r²SCAN_gap_without_the_coupling_eV": 0.78, "r²SCAN_gap_with_the_coupling_eV": 0.78, "valence_top_at": "near k = (0, 0.08, 0)", "conduction_bottom_at": "near k = (0, 0.67, 0)", "valence_spin_splitting_meV": 5, "valence_spin_splitting_coefficient_α_eV_Å": 0.06, "conduction_spin_splitting_meV": 0, "conduction_spin_splitting_coefficient_α_eV_Å": "under 0.05"}, "ground_state": {"method": "r²SCAN+rVV10", "program": "dft", "energy_above_hull_meV_per_atom": 37, "magnetic_order": "none"}, "notes_on_the_results": {"notes": ["r²SCAN's gap with the coupling, 0.78 eV, is well under HSE06's with spin–orbit coupling, 1.43, which can make the spin splittings many times too large.", "Without the coupling, neither edge is a threefold level that lies clear of the other bands, so no split-off energy is given.", "Spins at the valence edge: the band's two branches lie 5.0 meV apart. The edge lies 0.042 Å⁻¹ from Γ, where time reversal makes them meet, and 2.2 meV higher than the band there. Near Γ they part by 2αk, with a linear coefficient α of 0.06 eV Å along [0 1 0] and next to nothing across it. The spins keep mostly to one axis, along [1 0 0]. Their component along it makes up 98% of their squared length, with each direction of k weighted by its splitting squared. Rashba's pattern makes up 35% of the spins' squared length, with the same weights.", "Spins at the conduction edge: the band's two branches lie within 1 meV of each other. Near the zone-boundary point k = (0, 1, 0) they have no splitting that is linear in k, or one with a coefficient under 0.05 eV Å. The fit gives about 0.017, which is too small to be resolved here.", "The remaining notes are on the crystal's structure and ground state.", "The crystal's relaxation moved far from the starting structure.", "At its size, the gap in r²SCAN+rVV10 is typically 20 to 40% too narrow, by our tests, and can be under half the real one."]}, "run_times": {"this_property": ["r²SCAN single point, 2 runs (10 atoms): 12 s (48 k-points) and 20 s (160 k-points) on 4 vCPUs (Intel Xeon).", "r²SCAN single point with band energies (10 atoms, 96 k-points, bands at 114 k-points): 14 s on 16 vCPUs (Intel Xeon).", "r²SCAN single point with band energies (10 atoms, 96 k-points, bands at 11 k-points): 17 s on 4 vCPUs (Intel Xeon).", "r²SCAN+SOC single point with band energies (10 atoms, 72 k-points, with a search for the band edges over many further k-points): 20 s on 16 vCPUs (AMD EPYC).", "Together these used 12 vCPU-minutes."]}}